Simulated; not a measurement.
{"formula": "ZrNi5", "space_group": "Cmmm", "property": "magnetic ground state among collinear orders", "method": {"name": "r²SCAN", "program": "dft", "known_error": "On metals of V to Ni other than oxides and halides in our tests, it told rightly whether a magnet has a net moment or is an antiferromagnet in 82 of 96, made strong magnets' net moments 14% too large on average, and gave moments to 13 of 22 that have no magnetic order. Its competing phases and elements may have used any of our builds. Put on one zero, their energies agreed within 0.13 meV per atom in nine of ten, but about one magnetic run in fifty ended in another state."}, "notes": ["The moments are spins alone, and a site's is that within a sphere whose radius is about 0.4 of its atom's shortest bond.", "A label such as Ni1 counts that element's sites, in the structure's order.", "Moments that are too large can reverse the polarisation's sign, as they do in iron.", "In our tests r²SCAN made most magnetic metals' net moments too large, a few by over half. A weak moment can be several times too large, and even a large one may not be real."], "caution": "Some of these results are doubtful; see the notes after them.", "values": {"magnetic_order": "ferromagnetic", "kind_of_order_is_decided_in_this_method": false, "net_moment_μB_per_formula_unit": 1.1, "magnetisation_T": 0.18, "site_moments_μB": {"Zr": -0.07, "Ni1": 0.09, "Ni2": 0.36, "Ni3": 0.27}, "spin_polarisation_at_fermi_level_percent": -49, "list_of_orders": [{"order": "spins opposed in none of the Ni2–Ni2 pairs at 2.48 Å and all at 3.72 Å", "energy_meV_per_magnetic_atom": -0.2}, {"order": "parallel spins", "energy_meV_per_magnetic_atom": 0}, {"order": "no moments", "energy_meV_per_magnetic_atom": 2.0}, {"order": "spins opposed in half of the Ni2–Ni2 pairs at 2.48 Å and all at 3.72 Å (0.2 μB on only half of the Ni)", "energy_meV_per_magnetic_atom": 2.5}]}, "structure": {"cell": {"a": 3.651, "b": 10.805, "c": 3.672}, "sites": [["Zr", "2a", 0, 0, 0], ["Ni", "2c", 0.5, 0, 0.5], ["Ni", "4i", 0, 0.3277, 0], ["Ni", "4j", 0, 0.1759, 0.5]], "relaxed_in": "r²SCAN", "starting_structure": "a calculated one from the Alexandria database"}, "ground_state": {"method": "r²SCAN", "program": "dft", "energy_above_hull_meV_per_atom": 93}, "notes_on_the_results": {"notes": ["By their coarse meshes of k-points, the list's energies can be several meV off.", "The polarisation is averaged over about 0.1 eV, and is negative since it favours the minority spin.", "Another structure of this formula, one from the Materials Project in space group F-43m, lies 93 meV per atom below the crystal.", "The magnetic order is undecided, since the lowest states are too close to rank with confidence. One of them has opposed spins and no net moment, and the values are for another. DFT often gives a metal weak moments that the real one lacks, so this one's may not be real.", "This is the lowest state found from 27 collinear starts. The list's distances and energies, per magnetic atom, are from rougher runs with fewer k-points, on the structure relaxed from parallel spins. With the two compared states relaxed and with the full k-points, the best other state lies 0.1 meV per magnetic atom higher. The atoms that count as magnetic here are 4/5 of the Ni."]}}